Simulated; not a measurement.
{"formula": "RhSbSe", "space_group": "P2_13", "property": "point defect", "of": {"defect": "P on Se's site"}, "method": {"name": "r²SCAN supercell at one k-point, searched from several starting structures in PBEsol, corrected for its size, and set against HSE06's band edges", "program": "VASP 6.6.1, with our DFT code for the band edges and the permittivity, and pydefect 0.10.1 for the correction", "known_error": "Twenty-four acceptors' levels were 0.26 eV from measured ones on average, and mostly too deep; formation energies were 0.5 eV off for Schottky and Frenkel pairs, nearly all in halides, and a like calculation of neutral oxygen vacancies was 0.8 eV off."}, "notes": ["Charges from +1 to −1 were calculated, in a supercell of 48 atoms whose images lie 10.8 Å apart. There, at one mean-value k-point, away from Γ, VASP relaxed nine defect structures with PBEsol, and then, with r²SCAN, the best at each charge that the defect held. A relaxation stops, often at its first step in the second functional, once it is predicted to gain under 4 meV more in the first or 8 meV in the second, and that gain is counted. One that runs out of steps may have up to 50 meV left. The size correction (after Kumagai and Oba) uses a static permittivity of 25.", "This method can miss carriers that trap themselves on low-spin Co in its oxides, so it may miss one on Rh here, and a shallow level may in truth be deep.", "Only the nearest neighbours are listed, so longer bonds may be left out."], "caution": "Some of these results are doubtful; see the notes after them.", "structure": {"cell": {"a": 6.224}, "sites": [["Rh", "4a", 0.2539, 0.2539, 0.2539], ["Sb", "4a", 0.6271, 0.6271, 0.6271], ["Se", "4a", 0.8713, 0.8713, 0.8713]], "relaxed_in": "r²SCAN", "starting_structure": "a calculated one from the Materials Project"}, "values": {"host_band_gap_eV": 1.19, "stable_charges": [0, -1], "transition_levels": [{"charges": "0/-1", "above_valence_band_eV": 0.01, "below_conduction_band_eV": 1.18, "kind": "shallow acceptor"}], "formation_energy_with_fermi_level_at_valence_band_top_eV": {"0": 1.24, "-1": 1.25}, "formation_energy_with_fermi_level_in_mid_gap_eV": 0.65, "growth_for_these_energies": {"favours_the_defect": "most", "chemical_potentials_from_elements_at_0_K_eV": {"P": -0.61, "Se": -0.65}, "in_equilibrium_with": ["solid RhSbP (structure by analogy)"]}}, "ground_state": {"method": "r²SCAN", "program": "our DFT code", "energy_above_hull_meV_per_atom": 0, "magnetic_order": "none"}, "notes_on_the_results": {"notes": ["Aligned by the mean electrostatic potential, HSE06's valence-band top lies 0.24 eV below r²SCAN's, and its conduction-band bottom 0.07 eV above r²SCAN's, whose gap is 0.89 eV with the supercell's settings. These values leave out spin–orbit coupling, which narrows the ground state's gap by 0.05 eV. Unless it is said below, a deep level stays put while those edges move, so its depth changes by that edge's shift.", "The level (0/−1) is shallow: no deeper state of its hole was found by a search that began in PBEsol, and a hydrogen-like model with a calculated band mass of 0.37 free-electron masses binds it by under 0.01 eV.", "At a charge of −1, it has 3 Rh at 2.48 Å and 1 Sb at 2.55 Å, where Se had 3 Rh at 2.57 Å and 1 Sb at 2.63 Å.", "With the Fermi level at the valence-band top, the formation energy is 1.50 eV at a charge of +1. By these runs that charge is never stable, and in a larger cell the defect may not keep it.", "The remaining notes are on the crystal's structure and ground state.", "Without spin–orbit coupling, a narrow gap in r²SCAN of a compound of Sb, Te, Hg or Tl can be too wide as well as too narrow."]}, "run_times": {"this_property": ["Our DFT code, HSE06 single point with band energies (12 atoms, 54 k-points, bands at 5 k-points): 1.7 min on 16 vCPUs (AMD EPYC).", "Our DFT code, HSE06 single point (12 atoms, 54 k-points): 33 s on 16 vCPUs (AMD EPYC).", "Our DFT code, r²SCAN single point with band energies (12 atoms, 5×5×5 k-mesh, bands at 4 k-points): 10 s on 4 vCPUs (AMD EPYC).", "Our DFT code, r²SCAN DFPT Γ-point phonons, permittivity and Born charges with their ground state (12 atoms, 5×5×5 k-mesh, further k-points of its own for the field's response): 73 s on 16 vCPUs (AMD EPYC).", "pydefect, finite-size charge corrections, 8 runs: 2 s each on 4 vCPUs (Intel Xeon), summing to 16 s.", "Its runs, timed or not, include those on the perfect crystal, and any on an element, but not those behind its hull of competing phases."]}}